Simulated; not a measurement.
{"formula": "K3Zn2NiF9", "space_group": "P-3m1", "property": "altermagnetism and spin splitting", "method": {"name": "r²SCAN+U (U = 2.4 eV on Ni)", "program": "dft", "known_error": "Its classing of a given order agreed with a second analysis for all 137 antiferromagnets in our tests, so it is as sure as the calculated order and structure."}, "notes": ["These values belong to the calculated collinear order, which may well not be the real one, and another order would have others.", "The remaining notes are on the crystal's structure and ground state.", "In our tests on five chlorides and bromides, the gap in r²SCAN with a U was up to 1.5 eV too narrow. We have tested no fluoride, whose gap may be several eV too narrow.", "r²SCAN+U can choose the wrong magnetic order, or give one to a crystal that really has none."], "values": {"is_altermagnet": false, "largest_spin_moment_within_a_sphere_μB": 1.75}, "structure": {"cell": {"a": 5.705, "c": 6.988}, "sites": [["K", "1a", 0, 0, 0], ["K", "2d", "1/3", "2/3", 0.3343], ["Zn", "2d", "1/3", "2/3", 0.8325], ["Ni", "1b", 0, 0, 0.5], ["F", "3e", 0.5, 0, 0], ["F", "6i", 0.166, 0.834, 0.6656]], "relaxed_in": "r²SCAN+U (U = 2.4 eV on Ni)", "starting_structure": "a calculated one from the Alexandria database"}, "ground_state": {"method": "r²SCAN+U", "program": "dft", "energy_above_hull_meV_per_atom": 2, "magnetic_order": "antiferromagnetic"}, "notes_on_the_results": {"notes": ["In the calculated order, spins are opposed in 2/3 of the Ni–Ni pairs at 5.71 Å and in all at 6.99 Å. The real crystal's pattern can be another.", "It isn't an altermagnet, since a translation takes one spin's atoms to the other's, which makes the two spins' bands the same at every k-point. None of the orders that were searched is one."]}}